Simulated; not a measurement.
{"material": "amorphous SiO₂/largely crystalline HfO₂ with an oxide layer of 75% Ti and 25% Y", "family": "dipole layers between amorphous silica and largely crystalline hafnia", "design": {"dopant": "Ti", "codopant": "Y", "share": 25}, "added_cations_1e14_per_cm2": {"Ti": 5.44, "Y": 1.81}, "method": "Learned potentials made this structure. NEP89 quenched the two films, and PET-MAD relaxed them, and then, with every mass set to 25 u, melted the middle of the stack at 5000 K, held it at 3200 K for 4.5 ps, cooled it to 1400 K in 9 ps and then to 100 K, and relaxed it. r²SCAN at 500 eV (PAW, Γ point, dipole correction) then relaxed it for up to 12 steps, towards 0.12 eV/Å. Atoms tagged 0 stayed where the potentials put them, and those tagged 2 moved as one body. The undoped stacks' and crystalline oxides' values were calculated beforehand in the DFT code, with the same PAW files. A threshold shift is the vacuum step of a blank, which is the same stack with a layer of HfO₂, less this stack's.", "check_against_measurements": "This method missed its check: for six elements, differences between mean shifts were 0.32 V off, where 0.25 was allowed and predicting no change gives 0.44. That supports a large change's direction, and not its size. The other quantities are unchecked. Measured with Ti alone, in other stacks: about +0.25 V for 1 nm of its oxide (Maeng et al., Applied Physics Letters 96, 082905, 2010). Measured with Y alone, in other stacks: −0.14 V for 0.1 nm of its oxide, and −0.22 V for 0.7 nm (Zheng et al., IEEE Transactions on Electron Devices, 2022).", "limits": "There is no silicon channel, gate metal or fixed charge, and the layer was put at the interface by hand. The potentials have no explicit long-range electrostatics. PET-MAD's energies favour large dipoles more than r²SCAN's do, so it probably exaggerates differences between layers. The slab's free faces can set its gap. The melt's height is fixed by an assumed volume for each oxide, which the added thickness mostly repeats.", "note": "This is one small glass. Its step scatters from glass to glass by 0.6 to 1.2 V, depending on the layer, so only the mean of many is a prediction. A state's shares are as the DFT code divides it among the atoms, and another division would give other shares.", "zero_of_the_shifts": "The blank only adds HfO₂ to HfO₂, which should shift nothing, yet its vacuum step lies 0.26 ± 0.05 V from that of the stack with no layer, for an unknown cause. So the zero of these shifts is unsure by about that much, and those from the blank were mostly more negative than the measured ones. This layer's mean shift is negative from the blank and positive from the stack with no layer, so the calculation doesn't show which way it moves a threshold.", "threshold_shift_of_all_cells_V": {"mean": -0.105, "standard_error": 0.063, "cells": 127, "mean_from_the_stack_with_no_layer": 0.158}, "r2SCAN": {"vacuum_step_hafnia_less_silica_eV": -1.735, "slab_gap_eV": 1.356, "highest_filled_state_shares": {"O": 0.94, "Si": 0.06, "Hf": 0.0, "Ti": 0.0, "Y": 0.0}, "lowest_empty_state_shares": {"O": 0.21, "Si": 0.01, "Hf": 0.04, "Ti": 0.74, "Y": 0.0}, "threshold_shift_V": 1.188, "largest_force_left_eV_per_angstrom": 0.116, "dopants": {"Ti": {"effective_coordination_number": 4.2, "oxygen_bond_angstrom": 1.848, "share_of_its_oxygens_on_Si": 0.57, "share_of_its_oxygens_on_Hf": 0.35}, "Y": {"effective_coordination_number": 5.04, "oxygen_bond_angstrom": 2.234, "share_of_its_oxygens_on_Si": 0.5, "share_of_its_oxygens_on_Hf": 0.5}}, "Si_O_Si_bridges": 38, "oxygens_on_one_Si": 19, "O_O_bonds": 0}, "structure_from_the_learned_potentials": {"cell_angstrom": [10.5, 10.5, 29.0], "elements": "O O Si Si O O O O O Si O O O Si Si Si O O Si O Si O O Si O Si O Si O O O O O O O Si Si O Si O Si Si Si O O O Si Si O Si O O O O Si O O Si O O O O O O Si O O O O O Si O Hf O O O O Hf Hf Hf O O O O O Hf O Hf O Hf O O O O Hf Hf O O Hf O O O Hf Hf Hf O O O O Hf O O Hf O O Hf Hf O O O O O O O O Hf O Hf O O O O Hf O O O Hf Hf O Hf O O Hf O O O Ti O O Y O Ti O O Y O O Ti O O Ti O O O Ti Ti O", "tags": "01011100010100111110101100111011011000000010000101000001101110110101001122121222111121212111222212121112122211222112112212211112111212212221121211111111111111111111111", "positions_angstrom": [[4.548, 9.423, 6.242], [9.886, 3.538, 9.295], [1.286, 8.733, 8.851], [0.487, 2.386, 9.792], [9.121, 3.739, 19.897], [4.093, 2.941, 10.661], [8.358, 1.677, 8.413], [8.595, 7.397, 7.706], [8.01, 4.345, 7.518], [4.271, 6.504, 10.217], [7.079, 8.586, 5.753], [10.441, 1.604, 11.077], [4.397, 6.359, 8.629], [4.321, 5.8, 7.133], [1.842, 9.536, 13.67], [3.12, 9.35, 10.971], [8.99, 8.993, 9.898], [9.095, 2.79, 15.759], [9.955, 4.148, 16.05], [0.946, 1.65, 8.395], [9.151, 7.609, 9.224], [2.76, 8.645, 8.164], [5.942, 1.365, 9.649], [6.394, 10.268, 15.214], [8.089, 6.135, 5.527], [7.242, 4.876, 6.173], [8.165, 4.872, 12.628], [4.343, 1.628, 9.728], [0.739, 2.778, 13.443], [6.336, 0.711, 5.271], [2.692, 9.915, 15.01], [2.953, 5.53, 10.549], [6.229, 2.314, 7.31], [6.729, 8.944, 14.347], [5.62, 3.585, 12.999], [0.662, 1.818, 6.784], [0.393, 9.435, 6.177], [3.767, 2.085, 8.244], [6.037, 2.273, 5.712], [2.039, 2.406, 6.208], [8.977, 3.139, 7.982], [6.831, 1.205, 8.311], [0.153, 1.468, 12.719], [0.237, 0.528, 5.878], [6.647, 10.227, 7.69], [4.456, 2.57, 5.572], [3.451, 2.866, 6.827], [9.303, 5.79, 13.411], [1.895, 8.942, 5.735], [2.961, 3.979, 11.14], [9.952, 2.892, 6.699], [6.951, 3.549, 5.201], [3.434, 4.455, 7.109], [9.718, 8.455, 5.584], [8.378, 7.651, 6.119], [5.521, 5.858, 10.997], [1.583, 3.465, 10.373], [3.227, 8.516, 6.59], [1.218, 0.289, 12.897], [7.006, 6.821, 16.017], [4.03, 8.066, 10.539], [3.613, 6.975, 6.262], [3.688, 1.699, 18.049], [6.053, 6.263, 13.819], [6.135, 9.835, 6.192], [8.894, 6.23, 10.003], [0.512, 7.299, 9.028], [0.094, 5.893, 12.503], [0.296, 9.447, 7.79], [5.799, 5.492, 6.567], [7.1, 7.378, 14.481], [1.632, 9.332, 10.302], [1.464, 0.149, 22.27], [5.298, 8.903, 21.79], [8.514, 7.191, 13.743], [0.095, 0.152, 23.742], [9.227, 7.051, 19.387], [9.301, 1.898, 23.37], [1.463, 7.149, 22.268], [9.301, 8.897, 23.372], [2.071, 7.712, 16.457], [1.151, 1.744, 18.192], [3.904, 0.118, 20.038], [6.772, 8.839, 18.197], [5.344, 7.152, 23.748], [7.816, 7.159, 17.876], [8.155, 0.148, 23.798], [5.169, 5.474, 19.639], [2.576, 1.899, 21.986], [10.45, 5.302, 19.631], [1.353, 5.504, 18.228], [5.168, 10.075, 16.204], [0.096, 7.151, 23.743], [8.155, 3.649, 23.797], [4.048, 8.897, 23.373], [6.712, 7.149, 22.274], [3.375, 4.747, 15.334], [0.048, 5.404, 21.785], [2.468, 0.2, 18.639], [7.824, 1.899, 21.986], [2.941, 9.057, 12.556], [6.419, 0.159, 20.063], [7.719, 3.577, 18.462], [1.463, 3.649, 22.269], [5.182, 8.858, 19.688], [8.155, 7.148, 23.799], [5.344, 0.15, 23.747], [7.824, 5.4, 21.985], [1.04, 3.76, 16.018], [4.956, 1.973, 19.644], [7.826, 8.898, 21.986], [5.344, 3.65, 23.749], [4.048, 5.398, 23.375], [1.106, 9.034, 18.226], [4.054, 5.791, 17.79], [4.048, 1.897, 23.375], [7.551, 0.301, 18.338], [3.935, 7.187, 19.88], [0.049, 8.903, 21.786], [5.298, 5.403, 21.791], [9.103, 10.323, 19.538], [0.095, 3.65, 23.741], [2.903, 3.65, 23.797], [6.465, 3.686, 20.124], [8.875, 1.877, 18.216], [10.34, 1.907, 19.656], [9.332, 4.722, 17.5], [6.713, 0.148, 22.275], [3.45, 2.243, 14.618], [1.137, 3.597, 20.075], [6.672, 5.391, 18.134], [2.903, 0.148, 23.797], [2.459, 7.172, 18.421], [0.048, 1.904, 21.784], [2.577, 8.899, 21.982], [1.12, 0.159, 20.204], [9.3, 5.398, 23.371], [6.712, 3.649, 22.274], [5.297, 1.904, 21.791], [5.007, 5.6, 16.004], [9.418, 7.953, 16.834], [2.902, 7.148, 23.796], [10.326, 8.79, 19.744], [2.576, 5.399, 21.984], [3.726, 0.298, 10.458], [3.987, 3.784, 19.595], [3.733, 8.859, 16.071], [6.457, 7.167, 20.114], [4.496, 7.469, 15.404], [0.288, 5.553, 10.463], [9.305, 1.01, 13.529], [0.43, 8.662, 16.118], [1.199, 7.158, 20.148], [0.684, 8.55, 14.273], [2.454, 3.581, 17.894], [2.832, 4.165, 12.7], [6.389, 1.986, 18.187], [9.218, 1.04, 15.339], [9.637, 5.208, 14.891], [7.726, 0.132, 16.167], [5.26, 2.641, 14.511], [3.717, 8.987, 18.052], [10.492, 0.021, 16.041], [5.872, 3.733, 15.806], [2.247, 3.557, 14.366], [6.385, 5.094, 12.441], [6.21, 1.088, 14.312]]}, "structure_after_r2SCAN": {"cell_angstrom": [10.5, 10.5, 29.0], "elements": "O O Si Si O O O O O Si O O O Si Si Si O O Si O Si O O Si O Si O Si O O O O O O O Si Si O Si O Si Si Si O O O Si Si O Si O O O O Si O O Si O O O O O O Si O O O O O Si O Hf O O O O Hf Hf Hf O O O O O Hf O Hf O Hf O O O O Hf Hf O O Hf O O O Hf Hf Hf O O O O Hf O O Hf O O Hf Hf O O O O O O O O Hf O Hf O O O O Hf O O O Hf Hf O Hf O O Hf O O O Ti O O Y O Ti O O Y O O Ti O O Ti O O O Ti Ti O", "tags": "01011100010100111110101100111011011000000010000101000001101110110101001122121222111121212111222212121112122211222112112212211112111212212221121211111111111111111111111", "positions_angstrom": [[4.548, 9.423, 6.242], [9.897, 3.566, 9.276], [1.286, 8.733, 8.851], [0.531, 2.449, 9.763], [9.25, 3.905, 19.769], [4.165, 3.014, 10.607], [8.358, 1.677, 8.413], [8.595, 7.397, 7.706], [8.01, 4.345, 7.518], [4.333, 6.581, 10.203], [7.079, 8.586, 5.753], [10.502, 1.738, 11.092], [4.397, 6.359, 8.629], [4.321, 5.8, 7.133], [1.949, 9.736, 13.62], [3.153, 9.409, 10.933], [9.006, 9.063, 9.864], [9.195, 3.074, 15.668], [10.114, 4.388, 15.978], [0.946, 1.65, 8.395], [9.114, 7.67, 9.233], [2.76, 8.645, 8.164], [5.963, 1.375, 9.656], [6.546, 10.501, 15.084], [8.089, 6.135, 5.527], [7.242, 4.876, 6.173], [8.373, 5.066, 12.643], [4.373, 1.671, 9.712], [0.776, 2.96, 13.462], [6.336, 0.711, 5.271], [2.786, 10.132, 14.967], [3.03, 5.614, 10.565], [6.229, 2.314, 7.31], [6.886, 9.182, 14.215], [5.757, 3.82, 12.894], [0.662, 1.818, 6.784], [0.393, 9.435, 6.177], [3.767, 2.085, 8.244], [6.037, 2.273, 5.712], [2.039, 2.406, 6.208], [8.977, 3.139, 7.982], [6.831, 1.205, 8.311], [0.252, 1.639, 12.718], [0.237, 0.528, 5.878], [6.647, 10.227, 7.69], [4.456, 2.57, 5.572], [3.451, 2.866, 6.827], [9.5, 6.038, 13.373], [1.895, 8.942, 5.735], [3.025, 4.048, 11.058], [9.952, 2.892, 6.699], [6.951, 3.549, 5.201], [3.434, 4.455, 7.109], [9.718, 8.455, 5.584], [8.378, 7.651, 6.119], [5.638, 5.99, 10.933], [1.65, 3.54, 10.278], [3.227, 8.516, 6.59], [1.384, 0.518, 12.86], [7.15, 7.071, 15.91], [4.082, 8.14, 10.515], [3.613, 6.975, 6.262], [3.832, 1.882, 17.949], [6.238, 6.501, 13.686], [6.135, 9.835, 6.192], [8.866, 6.295, 10.04], [0.512, 7.299, 9.028], [0.292, 6.116, 12.462], [0.296, 9.447, 7.79], [5.799, 5.492, 6.567], [7.263, 7.617, 14.368], [1.655, 9.34, 10.296], [1.585, 0.327, 22.135], [5.419, 9.081, 21.656], [8.702, 7.436, 13.681], [0.216, 0.331, 23.608], [9.351, 7.225, 19.299], [9.422, 2.076, 23.235], [1.584, 7.327, 22.134], [9.422, 9.075, 23.238], [2.22, 7.9, 16.343], [1.288, 1.915, 18.089], [4.033, 0.297, 19.928], [6.891, 9.033, 18.082], [5.465, 7.33, 23.614], [7.935, 7.351, 17.784], [8.276, 0.326, 23.663], [5.307, 5.65, 19.501], [2.696, 2.077, 21.851], [10.562, 5.484, 19.497], [1.492, 5.694, 18.122], [5.326, 10.279, 16.082], [0.217, 7.33, 23.608], [8.276, 3.827, 23.662], [4.169, 9.075, 23.239], [6.833, 7.327, 22.14], [3.511, 5.011, 15.126], [0.169, 5.583, 21.65], [2.616, 0.379, 18.525], [7.944, 2.077, 21.852], [3.018, 9.181, 12.533], [6.552, 0.351, 19.935], [7.858, 3.758, 18.326], [1.584, 3.827, 22.134], [5.312, 9.038, 19.558], [8.276, 7.326, 23.664], [5.465, 0.329, 23.612], [7.945, 5.578, 21.851], [1.184, 3.951, 15.984], [5.105, 2.154, 19.516], [7.947, 9.076, 21.852], [5.465, 3.829, 23.614], [4.168, 5.576, 23.24], [1.27, 9.215, 18.114], [4.195, 5.964, 17.654], [4.169, 2.076, 23.241], [7.684, 0.481, 18.213], [4.074, 7.363, 19.753], [0.17, 9.081, 21.651], [5.418, 5.582, 21.656], [9.243, 10.499, 19.4], [0.216, 3.828, 23.606], [3.024, 3.828, 23.662], [6.603, 3.854, 19.988], [9.02, 2.05, 18.071], [10.465, 2.072, 19.525], [9.493, 4.951, 17.431], [6.834, 0.326, 22.14], [3.577, 2.446, 14.64], [1.269, 3.777, 19.935], [6.828, 5.573, 18.018], [3.024, 0.326, 23.662], [2.601, 7.345, 18.294], [0.169, 2.082, 21.649], [2.698, 9.077, 21.848], [1.253, 0.329, 20.076], [9.421, 5.577, 23.236], [6.833, 3.827, 22.14], [5.418, 2.082, 21.656], [5.119, 5.822, 15.837], [9.558, 8.207, 16.817], [3.023, 7.327, 23.661], [10.461, 8.962, 19.606], [2.696, 5.577, 21.85], [3.714, 0.368, 10.432], [4.129, 3.969, 19.496], [3.888, 9.073, 15.963], [6.592, 7.348, 19.979], [4.634, 7.696, 15.251], [0.265, 5.6, 10.442], [9.429, 1.132, 13.542], [0.58, 8.882, 16.063], [1.334, 7.354, 20.018], [0.776, 8.778, 14.222], [2.575, 3.748, 17.852], [2.909, 4.162, 12.622], [6.53, 2.166, 18.052], [9.388, 1.286, 15.335], [9.868, 5.511, 14.869], [7.868, 0.35, 16.055], [5.374, 2.881, 14.41], [3.879, 9.172, 17.937], [10.657, 0.246, 16.024], [6.003, 3.969, 15.696], [2.36, 3.728, 14.316], [6.592, 5.294, 12.345], [6.335, 1.334, 14.208]]}, "run_times": ["melt and quench of 2 cells with the learned potential PET-MAD, 64 runs (167 atoms): 3,027 to 7,310 s each on 4 vCPUs (AMD EPYC, Intel Xeon).", "r²SCAN relaxation, 128 runs (167 atoms): 113 to 884 s each on 16 vCPUs (AMD EPYC, Intel Xeon).", "HSE06 single point, 4 runs (167 atoms): 478 to 940 s each on 16 vCPUs (AMD EPYC, Intel Xeon)."]}